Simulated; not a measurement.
{"formula": "BaV(PO4)2", "space_group": "C2/m", "property": "magnetic ordering temperature, exchange couplings and magnons", "method": {"name": "r²SCAN+U (U = 1 eV on V) fit to collinear orders' energies, with a classical Monte Carlo", "program": "The DFT code and UppASD 6.0.2", "known_error": "On oxides and fluorides with a U it was mostly too low, and came within a quarter of the measured ordering temperature for 7 of 9 in our first test but only 1 of 11 in a second, where it gave 0.1 to 2 times the measured one, and it was far too high for a ferromagnetic iodide."}, "notes": ["These values belong to the calculated collinear order, which may well not be the real one, and another order would have others.", "The couplings are from the energies of collinear orders, with the relaxed crystal held. 10 runs were made, in cells of up to 24 atoms. The k-meshes have 30 to 45 points.", "The model leaves out anisotropy, which can hold a collinear order against a small gain.", "The Curie–Weiss temperature is much rougher than an ordering temperature, and can have the wrong sign where couplings compete.", "A coupling's neighbours are the number of such pairs that an atom of its first site has, on average.", "With the same couplings, quantum spins S would have mean-field and Curie–Weiss temperatures (S + 1)/S times as large as these classical ones.", "With a U the couplings and magnons may still be too strong. Classical spins order too low, which can hide that in the temperature.", "The remaining notes are on the crystal's structure and ground state.", "r²SCAN+U can choose the wrong magnetic order, or give one to a crystal that really has none.", "A U can give moments to a compound with one d electron that really has none, as it does the metal SrVO₃, and VO₂, whose ions really pair."], "caution": "Some of these results are doubtful; see the notes after them.", "structure": {"cell": {"a": 8.104, "b": 5.202, "c": 7.749, "beta": 95.49}, "sites": [["Ba", "2a", 0, 0, 0], ["V", "2c", 0, 0, 0.5], ["P", "4i", 0.3699, 0, 0.7046], ["O", "4i", 0.2246, 0, 0.5596], ["O", "4i", 0.3151, 0, 0.8858], ["O", "8j", 0.0254, 0.257, 0.3192]], "relaxed_in": "r²SCAN+U (U = 1 eV on V)", "starting_structure": "a calculated one, made by putting other elements into a structure from the Materials Project or the Crystallography Open Database and relaxing it with the learned potential PET-OMat"}, "values": {"neel_temperature_K": 2.0, "mean_field_temperature_K": 11, "curie_weiss_temperature_K": -8.0, "model_keeps_the_order": false, "magnon_bandwidth_meV": null, "mean_spins_with_what_they_induce_μB": {"V": 1.0}, "chief_couplings": [{"pair": "V–V", "distance_Å": 4.81, "neighbours": 4, "spins": "half opposed", "J_meV": 0.22}, {"pair": "V–V", "distance_Å": 5.2, "neighbours": 2, "spins": "opposed", "J_meV": -1.46}, {"pair": "V–V", "distance_Å": 7.75, "neighbours": 2, "spins": "opposed", "J_meV": -0.02}, {"pair": "V–V", "distance_Å": 8.79, "neighbours": 4, "spins": "half opposed", "J_meV": 0.0}, {"pair": "V–V", "distance_Å": 9.33, "neighbours": 4, "spins": "parallel", "J_meV": 0.0}]}, "ground_state": {"method": "r²SCAN+U", "program": "dft", "energy_above_hull_meV_per_atom": 0, "magnetic_order": "antiferromagnetic"}, "notes_on_the_results": {"notes": ["They are fitted to E = −Σ J e·e over pairs of unit vectors, so a positive J favours parallel spins. There are 5 couplings, out to 9.3 Å, which take in those of longer bonds. The fit has no separate term for 2 bonds within that reach. They have as many terms as there are energies, so nothing tests the fit.", "All of one atom's couplings add up to: V +2.95 meV. In such a sum each counts as positive where it favours this order. In the model, parallel spins lie 2.5 meV per spin above this order, with the structure held.", "Cooled in UppASD, the model ends in a spiral or canted state, 0.01 meV per spin below this order. That gain is 1.0% of the cooled state's energy. In that state the V–V pairs at 4.81 Å that are opposed in this order have a mean cosine of +0.11, and the V–V pairs at 4.81 Å that are parallel in this order have a mean cosine of 0.00.", "In a classical Monte Carlo (UppASD) the cooled state orders at 2.0 K, against 11 K in mean field. That state isn't the collinear order that was calculated, but is nearly level with it and has no net moment either, so its temperatures are taken for the crystal's. In one direction its order has next to no stiffness, since its layers or chains are hardly coupled or since couplings cancel, and a lone layer or chain of such spins never quite orders. So the Monte Carlo's figure is only an estimate: the temperature at which the order spreads across the finite sample that was simulated, or across one of its layers. Whether and where the real crystal orders would depend on its anisotropy and on quantum fluctuations, which are left out."]}, "run_times": {"this_property": ["r²SCAN+U single point, 6 runs (24 atoms, spin-polarised): from 8 s (36 k-points) to 19 s (45 k-points) on 16 vCPUs (AMD EPYC), summing to 71 s.", "r²SCAN+U single point, 4 runs (24 atoms, spin-polarised): from 17 s (30 k-points) to 30 s (32 k-points) on 4 vCPUs (AMD EPYC), summing to 92 s.", "UppASD, classical Heisenberg Monte Carlo temperature scan with the model's ground state (2 spins and 16 couplings per cell, supercells of some thousands of spins): 25 s on 16 vCPUs (AMD EPYC).", "Together these used 32 vCPU-minutes."]}}